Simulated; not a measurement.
{"formula": "Ca2Ag3GaSn4", "space_group": "P-4m2", "property": "electric field gradients and quadrupole couplings", "method": {"name": "r²SCAN", "program": "dft", "known_error": "In our tests on 74 crystals, 83 quadrupole couplings of various elements lay typically 10% from the measured ones, and within 25% four times in five, though small ones can be far off."}, "notes": ["The gradients are for atoms at rest. Vzz is the tensor's principal value of largest size. A coupling is the size of eQVzz/h, for the isotope's tabulated quadrupole moment Q (Stone, IAEA, INDC(NDS)-0833, 2021). A site's number counts its element's sites in the structure's order.", "Spin–orbit coupling is left out, which can move the gradients at and beside Sn. In our tests it moved some heavy elements' by next to nothing, and Bi's in Bi₂Se₃ by over half.", "The remaining notes are on the crystal's structure and ground state.", "r²SCAN puts grey tin, the reference for Sn, about 0.1 eV per atom too far below white tin, the metal (against the real difference in Mehl et al., arXiv:2010.07168). So a metal's formation energy can be about 0.1 eV too high for each Sn atom, as our fit to measured intermetallics also finds, with a wide scatter. That changes its energy above the hull only where elemental Sn is a competing phase."], "caution": "Some of these results are doubtful; see the notes after them.", "structure": {"cell": {"a": 4.451, "c": 12.228}, "sites": [["Ca", "2g", 0, 0.5, 0.2494], ["Ag", "1a", 0, 0, 0], ["Ag", "2g", 0, 0.5, 0.6456], ["Ga", "1b", 0.5, 0.5, 0], ["Sn", "1c", 0.5, 0.5, 0.5], ["Sn", "1d", 0, 0, 0.5], ["Sn", "2g", 0, 0.5, 0.863]], "relaxed_in": "r²SCAN", "starting_structure": "a calculated one from the Alexandria database"}, "values": {"sites": {"Ca": {"Vzz_1e21_V_per_m2": 1.15, "asymmetry": 0.37, "isotope": "43Ca", "quadrupole_coupling_size_MHz": 1.14, "highest_NQR_line_MHz": 0.241}, "Ag1": {"Vzz_1e21_V_per_m2": -4.93, "asymmetry": 0.0}, "Ag2": {"Vzz_1e21_V_per_m2": -5.34, "asymmetry": 0.28}, "Ga": {"Vzz_1e21_V_per_m2": -3.3, "asymmetry": 0.0, "Vzz_axis": "along c", "isotope": "69Ga", "quadrupole_coupling_size_MHz": 13.6, "highest_NQR_line_MHz": 6.82}, "Sn1": {"Vzz_1e21_V_per_m2": -13.1, "asymmetry": 0.0}, "Sn2": {"Vzz_1e21_V_per_m2": -14.4, "asymmetry": 0.0}, "Sn3": {"Vzz_1e21_V_per_m2": 8.25, "asymmetry": 0.6}}}, "ground_state": {"method": "r²SCAN", "program": "dft", "energy_above_hull_meV_per_atom": 48, "magnetic_order": "none"}, "notes_on_the_results": {"notes": ["By Löwdin's projections, Ga's p orbital along the axis of Vzz holds 0.79 electrons, and the two across it 0.73 each on average. These counts move charge from anions to cations, so they compare only between sites with like neighbours, and to about 0.03 electron. In our tests an imbalance of under 0.2 electron followed the gradient poorly.", "At Ca, Ag1, Ag2, Sn1, Sn2 and Sn3, a coarser mesh of k-points may change the gradient by up to a quarter, or by 0.04 × 10²¹ V/m² where it is small."]}, "run_times": {"this_property": ["r²SCAN single point with electric field gradients, 2 runs (10 atoms): 16 s (768 k-points) and 29 s (1,620 k-points) on 16 vCPUs (AMD EPYC).", "r²SCAN single point (10 atoms, 384 k-points): 48 s on 4 vCPUs (AMD EPYC).", "Together these used 15 vCPU-minutes."]}}